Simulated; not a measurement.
{"formula": "Al4C3", "space_group": "R-3m", "property": "lattice thermal conductivity", "of": {"temperature_K": 600}, "method": {"name": "the phonons' Boltzmann equation with three-phonon, four-phonon and isotope scattering, and wave-like tunnelling between branches, on forces from r²SCAN", "program": "The DFT code, phono3py 4.13 and FourPhonon 1.3, with our own scripts for the force constants", "known_error": "In our test of r²SCAN near 300 K on 44 crystals that are bonded in three dimensions, it lay typically 13% above single crystals' measured values and 50% above polycrystals', and one in ten was off by a factor of 2."}, "notes": ["The conductivity is a mean over directions, for the perfect lattice as it is at 0 K, whether or not that survives to this temperature.", "The force constants were fitted to the forces in 114 randomly displaced supercells, with Born charges found by perturbation theory with r²SCAN.", "The strongest bonds set the cubic forces' share, which says little of a loosely held atom.", "The carriers' medians are weighted by the heat that each mode carries, and that of the free path needn't be the product of the other two. These medians follow whichever modes still carry the heat, so more scattering can raise them.", "Branches are counted from the lowest at each wavevector.", "The phonons' mesh has 1,521 wavevectors, and a listed mode's share of the heat is that of all its equivalent wavevectors together. The modes nearest Γ also stand for the longer waves that the mesh misses, so their shares, and those of the lowest frequencies, depend on the mesh.", "Tunnelling between branches is in the conductivity, and is left out of the shares of the heat and of the medians. Tunnelling isn't calculated again for any figure in grains, with one isotope or without four-phonon scattering.", "The grains' walls are taken to scatter every phonon.", "Wavevectors q are in the reciprocal axes of the conventional cell.", "The remaining notes are on the crystal's structure and ground state.", "The gap in r²SCAN is typically 20 to 30% too narrow, by our tests."], "structure": {"cell": {"a": 3.337, "c": 24.948}, "sites": [["Al", "6c", 0, 0, 0.1301], ["Al", "6c", 0, 0, 0.2935], ["C", "3a", 0, 0, 0], ["C", "6c", 0, 0, 0.2168]], "relaxed_in": "r²SCAN", "starting_structure": "a measured one from the Crystallography Open Database"}, "values": {"conductivity_W_per_m_K": 13, "conductivity_by_axis_W_per_m_K": {"a": 13, "b": 13, "c": 12}, "isotopically_pure_conductivity_W_per_m_K": 13, "conductivity_in_100_nm_grains_W_per_m_K": 9.6, "lattice_thermal_diffusivity_mm2_per_s": 4.0, "isochoric_heat_capacity_MJ_per_m3_K": 3.2, "heat_carriers": {"median_free_path_nm": 17, "median_speed_km_per_s": 5.5, "median_lifetime_ps": 2.9, "percent_of_heat_capacity_that_carries_half_the_heat": 1.6}, "frequency_below_which_heat_is_carried_cm-1": {"50%": 169, "90%": 405}, "percent_of_heat_by_frequency_cm-1": {"0 to 50": 4, "50 to 100": 19, "100 to 150": 21, "150 to 200": 16, "200 to 250": 10, "250 to 300": 5, "300 to 350": 8, "350 to 400": 7, "400 to 450": 5, "450 to 500": 2, "over 500": 5}, "percent_of_heat_by_branch": {"1": 17, "2": 22, "3": 18, "4": 6, "5": 7, "6": 2, "7 to 21": 27}, "modes_that_carry_the_most_heat": [{"branch": 3, "at": "q = (0, 1/13, 1/3)", "equivalent_wavevectors": 6, "frequency_cm-1": 106, "speed_km_per_s": 10, "lifetime_ps": 10, "percent_of_heat": 3.3}, {"branch": 2, "at": "q = (1/13, 0, 0)", "equivalent_wavevectors": 6, "frequency_cm-1": 56, "speed_km_per_s": 6.3, "lifetime_ps": 19, "percent_of_heat": 2.7}, {"branch": 3, "at": "q = (1/13, 0, 0)", "equivalent_wavevectors": 6, "frequency_cm-1": 94, "speed_km_per_s": 10, "lifetime_ps": 6.2, "percent_of_heat": 2.4}, {"branch": 3, "at": "q = (0, 1/13, 2/3)", "equivalent_wavevectors": 6, "frequency_cm-1": 133, "speed_km_per_s": 10, "lifetime_ps": 9.8, "percent_of_heat": 2.3}, {"branch": 1, "at": "q = (1/13, 0, 1/3)", "equivalent_wavevectors": 6, "frequency_cm-1": 63, "speed_km_per_s": 6.2, "lifetime_ps": 18, "percent_of_heat": 2.1}, {"branch": 1, "at": "q = (1/13, 0, 2/3)", "equivalent_wavevectors": 6, "frequency_cm-1": 82, "speed_km_per_s": 6.3, "lifetime_ps": 22, "percent_of_heat": 1.9}, {"branch": 2, "at": "q = (0, 0, 1/3)", "equivalent_wavevectors": 2, "frequency_cm-1": 28, "speed_km_per_s": 6.2, "lifetime_ps": 93, "percent_of_heat": 1.8}, {"branch": 1, "at": "q = (0, 0, 1/3)", "equivalent_wavevectors": 2, "frequency_cm-1": 28, "speed_km_per_s": 6.2, "lifetime_ps": 93, "percent_of_heat": 1.8}], "heat_capacity_weighted_anharmonic_linewidth_percent_of_frequency": 2.6, "cubic_forces_at_classical_thermal_displacements_percent_of_harmonic": 18, "four_phonon_percent_of_heat_carrying_phonons_scattering": 9, "tunnelling_percent_of_conductivity": 4}, "ground_state": {"method": "r²SCAN", "program": "dft", "energy_above_hull_meV_per_atom": 0, "magnetic_order": "none"}, "notes_on_the_results": {"notes": ["The conductivity would be 10% higher without four-phonon scattering, and 1% lower in the relaxation-time approximation.", "Our own correction for the longest sound waves, which phono3py's mesh samples poorly, gives 7% of the conductivity.", "A separate calculation of its harmonic spectrum, by frozen waves, found no imaginary mode at its own wavevectors."]}, "run_times": {"this_property": ["Drawing of randomly displaced supercells: 1 s on 4 vCPUs (Intel Xeon).", "r²SCAN single point, 116 runs: from 3 s (21 atoms, 18 k-points) to 9 s (35 atoms, 20 k-points) on 4 vCPUs (AMD EPYC), summing to 10 min.", "r²SCAN single point, 2 runs (35 atoms, 36 k-points): 10 to 11 s each on 16 vCPUs.", "r²SCAN DFPT permittivity and Born charges with their ground state (7 atoms, 256 k-points, 256-point k-mesh for the field's response in a reduced basis): 16 s on 16 vCPUs (AMD EPYC).", "phono3py and FourPhonon, phonon Boltzmann transport with three-phonon scattering and randomly sampled four-phonon processes, after a fit of force constants to given forces (7 atoms, 1,521 three-phonon q-points): 3.9 min on 16 vCPUs (Intel Xeon).", "Together these used 1.9 vCPU-hours."]}}